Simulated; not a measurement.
{"formula": "Am5Ru2O12", "space_group": "C2/m", "property": "plasma frequency and Fermi velocity", "method": {"name": "r²SCAN", "program": "The DFT code and BoltzTraP2 26.3.1", "known_error": "In our tests on 28 metals, its plasma frequencies missed the measured ones by 13% in the median and were mostly too high, most of all in the magnets Fe and FeSn, at 1.7 and 2.6 times the measured."}, "notes": ["BoltzTraP2 interpolated the bands from 1700 irreducible k-points. The sums over the Fermi surface are at 300 K, without spin–orbit coupling. The plasma frequency is Drude's, unscreened. All electrons are taken to have one mean free path λ, which isn't calculated. Correlations that make electrons heavier are left out.", "In reality an actinide's 5f bands are much changed by spin–orbit coupling and by correlation, which are left out, so these figures are only a rough guide wherever those bands reach the Fermi level.", "These are the figures of the magnetic order that is given, and can change much with that order.", "The remaining notes are on the crystal's structure and ground state.", "Nearly all the compounds of Am from which the hull is built are copies of like elements' compounds, so a missing competing phase is likelier than usual.", "A partly filled 5f shell has several states in r²SCAN, and a calculation can end in one that is up to 0.1 eV per atom above the lowest, with another gap and another ranking of the magnetic orders. In our tests against measurement, r²SCAN bound trivalent americium too weakly, by about 0.8 eV for each Am atom, and tetravalent by 0.4. So it can make americium divalent where it really isn't.", "The ground state's moments on americium are the spins alone, without the orbital moments that spin–orbit coupling brings. In trivalent americium, the usual kind, the orbital moment cancels the spin, so americium may really have no moment.", "r²SCAN puts the filled 5f levels of americium too high and the empty ones too low, which can close a gap, and then makes its magnetic order unreliable.", "Without a U, r²SCAN can turn an insulating oxide or halide with moments into a metal.", "The magnetic orders were compared without spin–orbit coupling, which is strong on Ru, and can change which is lowest.", "r²SCAN can give a metal moments that are too large, or that the real one lacks, and can choose the wrong order."], "caution": "The crystal's structure or ground state is in some doubt; see the notes after the results.", "values": {"plasma_frequency_eV": 0.72, "rms_fermi_velocity_1e5_m_per_s": 0.75, "resistivity_times_mean_free_path_1e-16_ohm_m2": 77.0, "lowest_plasma_frequency_eV": 0.52, "highest_plasma_frequency_eV": 0.84, "resistivity_times_mean_free_path_along_best_axis_1e-16_ohm_m2": 59.9, "resistivity_times_mean_free_path_along_worst_axis_1e-16_ohm_m2": 131, "spin_polarisation_of_current_percent": 100}, "structure": {"cell": {"a": 12.651, "b": 5.81, "c": 7.493, "beta": 107.37}, "sites": [["Am", "2a", 0, 0, 0], ["Am", "4i", 0.3101, 0, 0.149], ["Am", "4i", 0.3133, 0, 0.6636], ["Ru", "4h", 0, 0.2352, 0.5], ["O", "4i", -0.0009, 0, 0.6909], ["O", "4i", 0.4995, 0, 0.3191], ["O", "8j", 0.1529, 0.25, 0.074], ["O", "8j", 0.1648, 0.2585, 0.5844]], "relaxed_in": "r²SCAN", "starting_structure": "a guess, made by putting other elements into another crystal's structure, with its cell estimated from like compounds, by learned potentials and a fit to DFT's volumes"}, "ground_state": {"method": "r²SCAN", "program": "dft", "energy_above_hull_meV_per_atom": 17, "magnetic_order": "ferrimagnetic"}, "notes_on_the_results": {"notes": ["The plasma frequency is 0.84 eV along b, 0.77 at 12° from c and 0.52 at 12° from the normal to the bc plane, with a root mean square of 0.72.", "The resistivity times λ is 59.9 × 10⁻¹⁶ Ω m² along b, 68.4 at 15° from c and 131 at 15° from the normal to the bc plane, with a harmonic mean of 77.0.", "The mean plasma frequency is 0.72 eV for the majority spin and 0.00 eV for the minority spin, which add in squares. In these sums the two spins have 0.50 and 0.00 states per eV and atom. With one relaxation time, the current's spin polarisation is 100%, in favour of the majority spin.", "The remaining notes are on the crystal's structure and ground state.", "Spin–orbit coupling takes the ground state's density of states at the Fermi level from 0.52 to 0.69 per eV per atom. So large a change may come from a sharp peak, and is then unreliable."]}, "run_times": {"this_property": ["r²SCAN single point with band energies, 12 runs (19 atoms, 384 k-points, spin-polarised): from 3.4 min (bands at 88 k-points) to 5.8 min (bands at 340 k-points) on 16 vCPUs (Intel Xeon), summing to 54 min.", "BoltzTraP2, band interpolation and Boltzmann transport, 4 runs (19 atoms, 15 bands): from 5 s (88 irreducible k-points) to 19 s (1,700 irreducible k-points) on 4 vCPUs (AMD EPYC), summing to 37 s.", "Together these used 15 vCPU-hours."]}}